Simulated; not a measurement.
{"formula": "Al2GeO4F2", "space_group": "Pnma", "property": "point defect", "of": {"defect": "Ga on Ge's site"}, "method": {"name": "HSE06 supercell at one k-point, with the atoms held where r²SCAN left them after a search in PBEsol, and corrected for its size", "program": "VASP 6.6.1, with our DFT code for the band gap and the permittivities, and pydefect 0.10.1 for the correction", "known_error": "Only two deep acceptors' levels were checked, which were 0.06 and 0.13 eV deeper than measured; it binds localised holes less deeply than our study in r²SCAN, by up to 2 eV in the widest gaps."}, "notes": ["Charges from +1 to −1 were calculated, in a supercell of 72 atoms whose images lie 9.5 Å apart. There, at one mean-value k-point, away from Γ, VASP relaxed eight defect structures with PBEsol, and then, with r²SCAN, the best at each charge that the defect held. A relaxation stops, often at its first step in the second functional, once it is predicted to gain under 4 meV more in the first or 8 meV in the second, and that gain is counted. One that runs out of steps may have up to 50 meV left. The size correction (after Kumagai and Oba) uses a static permittivity of 6.6 to 7.0 by axis.", "No charge more negative than −1 was calculated, so any level at which this Ga takes electrons into its own s shell is missing. Only the nearest neighbours are listed, so longer bonds may be left out.", "The remaining notes are on the crystal's structure and ground state.", "The gap in r²SCAN is typically 20 to 30% too narrow, by our tests."], "caution": "Some of these results are doubtful; see the notes after them.", "structure": {"cell": {"a": 8.988, "b": 8.529, "c": 4.758}, "sites": [["Al", "8d", 0.131, 0.082, 0.093], ["Ge", "4c", 0.4399, 0.25, 0.9003], ["O", "4c", 0.0345, 0.25, 0.2786], ["O", "4c", 0.2462, 0.25, 0.9563], ["O", "8d", 0.0088, 0.5838, 0.2063], ["F", "8d", 0.249, 0.5534, 0.8959]], "relaxed_in": "r²SCAN", "starting_structure": "a measured one from the Crystallography Open Database"}, "values": {"host_band_gap_eV": 6.47, "stable_charges": [0, -1], "further_charges_may_be_stable": true, "transition_levels": [{"charges": "0/-1", "above_valence_band_eV": 1.32, "below_conduction_band_eV": 5.14}]}, "ground_state": {"method": "r²SCAN", "program": "our DFT code", "energy_above_hull_meV_per_atom": 0, "magnetic_order": "none"}, "notes_on_the_results": {"notes": ["VASP then ran HSE06 on two of the defect's structures and on the perfect cell, with the atoms held. Those are the states that were stable in r²SCAN or might become so, and the hybrid hasn't tested any other charge. The valence-band top is the perfect cell's highest level, moved by r²SCAN's step from its k-point to the true top, and the gap of 6.5 eV is HSE06's by our DFT code.", "As the Fermi level rises through the gap, the defect's charge goes from 0 to −1. (0/−1) lies 1.32 eV above the valence-band top and 5.14 eV below the conduction-band bottom. No positive state was found to be stable in the gap (but no starting structure put a second hole into the first one's distortion).", "Counting from the valence-band top, the study from r²SCAN's energies, in the same gap, has (0/−1) at 2.32 eV. That study's energy at a charge of 0 isn't plain r²SCAN's, whose self-interaction tends to spread a carrier. The trapped hole's energy is taken from its orbital, as calculated in the same structure without that carrier.", "At a charge of −1, it has 4 O at 1.84 Å, where Ge had 4 O at 1.75 Å. At a charge of 0, with one unpaired electron and 83% of the atoms' spin on one O, it has 4 O at 1.79 to 1.97 Å, where Ge had 4 O at 1.75 Å.", "With self-interaction taken out, the study in r²SCAN traps a hole 2.32 eV from the valence-band top, at a charge of 0. Methods can differ by half an eV or more on such a carrier, even on one structure.", "HSE06 often makes so wide a gap too narrow, by a few tenths of an eV or, in the widest, by over 2 eV, so levels may lie further from one edge or both than is given, and one just inside the true gap may be missed."]}, "run_times": {"this_property": ["Our DFT code, r²SCAN single point (36 atoms, 24 k-points): 13 s on 4 vCPUs (AMD EPYC).", "Our DFT code, HSE06 single point (36 atoms, 16 k-points): 64 s on 16 vCPUs (AMD EPYC).", "Our DFT code, r²SCAN single point with band energies (36 atoms, 54 k-points, bands at 4 k-points): 11 s on 16 vCPUs (AMD EPYC).", "Our DFT code, r²SCAN DFPT Γ-point phonons, permittivity and Born charges with their ground state (36 atoms, 24 k-points, further k-points of its own for the field's response): 81 s on 16 vCPUs (AMD EPYC).", "pydefect, finite-size charge corrections, 14 runs: 2 to 3 s each on 4 vCPUs (AMD EPYC), summing to 30 s.", "Its runs, timed or not, include those on the perfect crystal, and the semilocal search for the defect's structures."]}}